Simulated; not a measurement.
{"formula": "Nd4Ge3S12", "space_group": "R3c", "property": "Bader charges", "method": {"name": "r²SCAN, with Bader's analysis of the density", "program": "our DFT code", "known_error": "In our tests on ten compounds of lanthanides with 4f in the core, our DFT code's charge on the lanthanide was 0.03 to 0.08 e higher than VASP's, and no other element's differed by more."}, "notes": ["Sites are numbered by element in the order of the structure's list, and are given only where an element's atoms differ by 0.05 e or more.", "A Bader charge is not an oxidation state: in a salt it's usually smaller, and in an alloy it also counts how the atoms share the space.", "Our own script averages the atoms' charges, and gives any maximum of the density on a bond between two like atoms of a non-metal or metalloid to those atoms.", "The remaining notes are on the crystal's structure and ground state.", "Nd is calculated as trivalent, with its 4f electrons held in the core, so their moment and levels are left out. Its PAW file is pslibrary's, regenerated with an added f projector that was set by agreement with VASP.", "The gap in r²SCAN is usually too narrow, but the 4f levels that are left out, above all Pr's and Tb's, can really lie inside a wide gap, and make the real one narrower still."], "structure": {"cell": {"a": 19.434, "c": 7.998}, "sites": [["Nd", "6a", 0, 0, 0], ["Nd", "18b", 0.0051, 0.2334, 0.2116], ["Ge", "18b", 0.1466, 0.4675, 0.3268], ["S", "18b", 0.0635, 0.3933, 0.526], ["S", "18b", 0.0872, 0.2016, 0.5034], ["S", "18b", 0.1237, 0.0609, 0.25], ["S", "18b", 0.1527, 0.3792, 0.1643]], "relaxed_in": "r²SCAN", "starting_structure": "a calculated one from the Materials Project"}, "values": {"mean_charges_e": {"Nd": 2.01, "Ge": 1.44, "S": -1.03}, "charges_of_unlike_sites_e": {"S1": -1.01, "S2": -1.01, "S3": -1.09, "S4": -1.02}, "mean_basin_volumes_Å3": {"Nd": 19.1, "Ge": 12.2, "S": 26.9}}, "ground_state": {"method": "r²SCAN", "program": "our DFT code", "energy_above_hull_meV_per_atom": 0, "magnetic_order_without_4f_moments": "none"}, "run_times": {"this_property": ["Our DFT code, r²SCAN single point with Bader charges (38 atoms, 54 k-points): 32 s on 16 vCPUs (AMD EPYC)."]}}